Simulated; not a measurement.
{"formula": "HgCdAsBr", "space_group": "Pmma", "property": "dielectric response", "method": {"name": "r²SCAN perturbation theory for the field, and r²SCAN+rVV10 finite displacements for the vibrations, at 0 K", "program": "dft", "known_error": "In our tests against measurements, in r²SCAN, electronic permittivities of main-group and closed-shell compounds were typically 4% too high (65 crystals), and static ones under 20 were 4% off (85, mostly measured at room temperature)."}, "notes": ["The indices and the reflectance, at normal incidence, hold well below the gap and above the vibrations, and the polarisability is by Clausius and Mossotti's relation. A single permittivity is a mean over directions, and the single index and the reflectance follow from the mean electronic permittivity. The principal indices are listed lowest first, and the birefringence is their spread.", "Tensors have x along a and y in the plane of a and b, and a Born tensor is that of the atom at its site's listed position, with a row for each direction of the field. An element's sites are numbered in the structure's order.", "The listed frequencies are harmonic, at Γ and transverse, with each degenerate set given once. Stability away from Γ wasn't calculated.", "The values leave out spin–orbit coupling.", "The remaining notes are on the crystal's structure and ground state.", "The gap in r²SCAN+rVV10 is typically 20 to 30% too narrow, by our tests."], "structure": {"cell": {"a": 10.923, "b": 4.72, "c": 9.442}, "sites": [["Hg", "2a", 0, 0, 0], ["Hg", "2e", 0.25, 0, 0.2679], ["Cd", "4j", 0.0747, 0.5, 0.7146], ["As", "4i", 0.0215, 0, 0.2652], ["Br", "2f", 0.25, 0.5, 0.5108], ["Br", "2f", 0.25, 0.5, 0.9325]], "relaxed_in": "r²SCAN+rVV10", "starting_structure": "a calculated one from the Materials Project"}, "values": {"static_permittivity": 9.79, "electronic_permittivity": 6.27, "ionic_permittivity": 3.52, "refractive_index": 2.5, "principal_refractive_indices": [2.396, 2.535, 2.579], "birefringence": 0.184, "reflectance_below_the_gap": 0.184, "electronic_polarisability_Å3_per_formula_unit": 18.5, "static_permittivity_tensor": [[10.4, 0, 0], [0, 10.7, 0], [0, 0, 8.25]], "electronic_permittivity_tensor": [[6.65, 0, 0], [0, 6.43, 0], [0, 0, 5.74]], "born_charges_e": [{"site": "Hg1", "mean": 0.94, "tensor": [[0.67, 0, 0.62], [0, 0.3, 0], [0.1, 0, 1.85]]}, {"site": "Hg2", "mean": 1.14, "tensor": [[2.35, 0, 0], [0, 0.14, 0], [0, 0, 0.92]]}, {"site": "Cd", "mean": 2.13, "tensor": [[2.22, 0, -0.14], [0, 2.53, 0], [-0.6, 0, 1.63]]}, {"site": "As", "mean": -1.36, "tensor": [[-1.33, 0, -0.21], [0, -1.64, 0], [0.04, 0, -1.12]]}, {"site": "Br1", "mean": -1.87, "tensor": [[-2.18, 0, 0], [0, -1.06, 0], [0, 0, -2.38]]}, {"site": "Br2", "mean": -1.73, "tensor": [[-2.62, 0, 0], [0, -1.16, 0], [0, 0, -1.41]]}], "infrared_active_frequencies_cm-1": [24, 33, 34, 47, 50, 51, 59, 62, 68, 69, 90, 92, 106, 119, 134, 157, 212, 222, 228, 242, 246], "permittivity_that_each_adds": [0.01, 0.0, 0.02, 0.58, 0.01, 0.32, 0.01, 0.32, 0.18, 0.03, 0.01, 0.11, 0.48, 0.35, 0.55, 0.23, 0.01, 0.0, 0.03, 0.19, 0.08], "other_optical_frequencies_cm-1": [21, 24, 25, 26, 40, 44, 50, 50, 57, 62, 62, 84, 87, 107, 120, 145, 150, 172, 176, 207, 231, 236, 238, 243], "highest_polar_longitudinal_frequency_cm-1": 253}, "ground_state": {"method": "r²SCAN+rVV10", "program": "dft", "energy_above_hull_meV_per_atom": 27, "magnetic_order": "none"}, "notes_on_the_results": {"notes": ["Light that passes straight through the layers has indices of 2.535 and 2.579, which differ by 0.044.", "For a field straight across the layers the static permittivity is 8.25. Of the 3.52 that the ions add to the mean permittivity, 0.58 comes from the vibration at 47 cm⁻¹ (kinetic energy 61% Hg, 26% Br and 10% Cd), 0.55 from that at 134 cm⁻¹ (55% Br and 44% Cd) and 0.48 from that at 106 cm⁻¹ (74% Br and 24% Cd). The polar vibrations' mean frequency, weighted by what each adds and taken over inverse squares, is 74 cm⁻¹. That leaves out those under 47 cm⁻¹, which together add only 0.03.", "The lowest optical vibration's kinetic energy is 43% Cd, 33% Hg and 24% As, and the highest one's 68% As and 31% Hg.", "The structure's symmetry forbids piezoelectricity."]}, "run_times": {"this_property": ["r²SCAN+rVV10 finite-difference Γ-point phonons with their ground state (16 atoms, 36 k-points): 98 s on 16 vCPUs (AMD EPYC).", "r²SCAN DFPT permittivity and Born charges with their ground state (16 atoms, 36 k-points, 200-point k-mesh for the density and further k-points of its own for the field's response): 2.8 min on 16 vCPUs (AMD EPYC).", "Together these used 71 vCPU-minutes."]}}